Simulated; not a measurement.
{"material": "amorphous B₅₆Al₄₄ oxide", "family": "silicate glasses and oxynitrides", "design": {"base": "B", "second": "Al", "second_percent": 44, "third": null, "third_percent": 0, "fourth": null, "fourth_percent": 0, "nitrogen": 0}, "nominal_atomic_percent": {"Al": 17.6, "B": 22.4, "O": 60.0}, "method": "One cell of this glass, which learned potentials quenched from the melt and DFT then relaxed. One cell's values scatter about the glass's. Springs kept the hot anions from pairing. So fast a quench leaves more disorder than a real glass has, and the composition may really crystallise or unmix. VASP then calculated the cells in r²SCAN+rVV10 at one k-point, without spin. A cell counts as relaxed if no force is over 0.15 eV/Å. A learned potential proposes how the ions follow a strain or a field, and directions in which it slides are pinned. That can leave one cell's modulus a fifth too high. The moduli are Voigt's averages, an upper bound. Neighbours are counted within 1.32 times the cation's usual distance to its three nearest anions, and their means are over the cations. The mean bond length averages each kind of bond's median. The formation energy is from the elements' crystals and molecules, whose runs had their own cutoff and k-meshes, with no correction. The electrons' responses are plain r²SCAN's. The spectrum is of independent electrons on a finer mesh, with the empty bands raised by HSE06's shift. Tauc's line is fitted where α is 30,000 to 200,000 per cm, and no gap is given where it ends well below the cells' lowest transitions. The index is at 633 nm, from ε∞ in a finite field, with that spectrum's dispersion.", "check_against_measurements": {"summary": "Against measurements on dense films and bulk glasses of oxides and oxynitrides, this method's mean error, and its root-mean-square error in a change, were: density 1% low and 5% (45 cases); Young's modulus 18% low and 21% (29 cases); index 1% high and 3% (34 cases); dielectric constant κ 3% low and 37% (76 cases); Tauc gap 13% low and 23% (31 cases, and 1 with no value). Over amorphous materials of all sorts, they were 1% high and 2% for 50 bond lengths, and 1% high and 13% for 53 coordination numbers. No formation energy or thermal conductivity was compared.", "properties": {"density": {"bar": "met", "least_change_taken_as_resolved": "12%"}, "Young's modulus": {"bar": "missed, with an error in a change of 21% (23% among films), against a bar of 11% and 64% for predicting no change", "least_change_taken_as_resolved": "26%"}, "refractive index": {"bar": "missed, with an error in a change of 4.1% among films, against a bar of 3.5% and 19% for predicting no change", "least_change_taken_as_resolved": "7%"}, "dielectric constant κ": {"bar": "missed, with an error in a change of 37% (45% among films), against a bar of 15% and 90% for predicting no change", "least_change_taken_as_resolved": "57%"}, "Tauc gap": {"bar": "missed, with an error in a change of 23%, against a bar of 9% and 39% for predicting no change", "least_change_taken_as_resolved": "26%"}, "mean bond length": {"bar": "missed, with an error in a change of 2.7% among films, against a bar of 2% and 22% for predicting no change", "least_change_taken_as_resolved": "4%"}, "mean coordination number": {"bar": "missed, with an error in a change of 13% (15% among films), against a bar of 10% and 69% for predicting no change", "least_change_taken_as_resolved": "17%"}}}, "atoms_in_the_cell": {"Al": 18, "B": 22, "O": 60}, "density_g_per_cm3": 2.454, "youngs_modulus_gpa": 77.708, "mean_coordination": 3.675, "mean_bond_length_angstrom": 1.608, "formation_energy_ev_per_atom": -2.801, "static_dielectric_constant": 5.729, "refractive_index": 1.569, "tauc_gap_ev": 6.581, "bulk_modulus_gpa": 59.141, "shear_modulus_gpa": 30.331, "electronic_dielectric_constant": 2.431, "hse06_gap_between_levels_at_gamma_ev": 5.94, "failures": [], "structure_from_the_learned_potential": {"cubic_cell_side_angstrom": 10.432, "positions_angstrom": {"Al": [[9.033, 6.883, 0.953], [1.745, 4.896, 5.185], [6.502, 6.413, 5.82], [6.981, 4.261, 3.724], [2.579, 7.48, 4.168], [0.189, 8.877, 2.311], [3.722, 4.902, 2.359], [8.369, 2.269, 8.353], [5.51, 6.946, 3.036], [1.692, 0.246, 0.619], [8.695, 3.685, 0.98], [6.537, 10.044, 3.47], [9.949, 3.391, 3.872], [4.559, 1.493, 1.583], [8.949, 4.451, 6.213], [5.564, 8.128, 8.098], [5.296, 3.477, 0.053], [0.749, 2.051, 9.108]], "B": [[1.565, 9.713, 8.376], [0.503, 1.116, 5.194], [5.09, 2.095, 3.886], [6.299, 9.476, 6.089], [3.756, 2.335, 8.35], [9.961, 8.285, 7.52], [3.951, 6.187, 6.632], [0.368, 6.002, 2.993], [9.868, 9.287, 5.124], [8.133, 6.798, 7.687], [7.246, 1.36, 0.133], [3.024, 8.46, 6.832], [8.219, 9.782, 1.236], [4.051, 7.723, 10.366], [0.025, 1.58, 1.611], [2.317, 5.995, 0.044], [2.123, 2.139, 6.632], [3.023, 2.959, 4.491], [2.538, 8.519, 1.622], [0.206, 4.933, 9.894], [5.732, 0.826, 7.793], [6.584, 5.425, 1.111]], "O": [[6.956, 7.095, 8.231], [9.311, 7.265, 8.213], [2.564, 8.471, 5.595], [7.399, 4.217, 2.031], [4.167, 3.218, 9.22], [5.593, 1.118, 3.018], [9.565, 8.519, 6.247], [1.243, 6.274, 4.052], [5.121, 5.574, 6.465], [9.85, 1.464, 8.218], [5.938, 1.736, 0.386], [9.117, 8.721, 1.033], [9.94, 0.22, 5.26], [6.605, 5.951, 4.14], [0.0, 6.98, 2.097], [0.466, 8.954, 8.209], [5.809, 9.86, 7.393], [0.818, 1.898, 0.521], [8.297, 3.766, 7.59], [7.931, 10.179, 2.475], [9.995, 8.698, 3.947], [6.427, 4.747, 10.335], [3.269, 0.531, 1.182], [7.733, 0.088, 0.161], [5.677, 3.225, 4.231], [4.996, 8.38, 9.699], [1.1, 5.968, 9.833], [3.32, 6.695, 9.827], [3.744, 1.872, 4.151], [5.712, 8.602, 3.207], [3.872, 6.439, 3.594], [1.459, 1.063, 6.227], [2.723, 5.83, 6.248], [6.23, 8.128, 6.024], [4.021, 7.511, 7.229], [0.312, 0.299, 2.011], [8.143, 6.085, 6.457], [1.572, 0.325, 9.266], [2.585, 3.142, 5.798], [6.828, 1.431, 8.167], [9.445, 5.175, 0.222], [2.089, 8.606, 2.917], [4.332, 3.281, 1.574], [0.601, 2.087, 4.271], [6.663, 10.367, 5.196], [2.483, 5.395, 1.237], [3.752, 8.087, 1.25], [2.754, 4.075, 3.769], [2.361, 2.378, 7.978], [10.271, 4.784, 2.867], [8.368, 3.732, 4.645], [7.372, 6.58, 1.254], [1.506, 8.881, 0.773], [0.363, 3.773, 9.299], [8.117, 2.423, 10.237], [9.559, 2.507, 2.108], [5.331, 5.647, 1.831], [4.458, 1.336, 7.722], [2.753, 9.366, 7.802], [0.145, 4.337, 5.563]]}}, "structure_relaxed_by_dft": {"cubic_cell_side_angstrom": 10.444, "positions_angstrom": {"Al": [[9.04, 6.893, 0.967], [1.75, 4.909, 5.204], [6.525, 6.427, 5.822], [6.989, 4.272, 3.716], [2.581, 7.5, 4.166], [0.191, 8.885, 2.315], [3.724, 4.906, 2.367], [8.377, 2.271, 8.36], [5.513, 6.958, 3.049], [1.69, 0.248, 0.614], [8.706, 3.69, 0.974], [6.537, 10.065, 3.468], [9.958, 3.395, 3.87], [4.565, 1.495, 1.571], [8.962, 4.456, 6.207], [5.582, 8.137, 8.098], [5.29, 3.495, 0.048], [0.742, 2.057, 9.127]], "B": [[1.557, 9.726, 8.39], [0.493, 1.107, 5.201], [5.1, 2.098, 3.884], [6.31, 9.492, 6.09], [3.756, 2.343, 8.36], [9.967, 8.29, 7.535], [3.967, 6.187, 6.646], [0.378, 6.01, 3.004], [9.872, 9.287, 5.134], [8.148, 6.79, 7.707], [7.246, 1.368, 0.127], [3.028, 8.465, 6.844], [8.227, 9.792, 1.241], [4.066, 7.728, 10.369], [0.025, 1.584, 1.619], [2.326, 5.997, 0.047], [2.119, 2.124, 6.642], [3.028, 2.961, 4.501], [2.547, 8.541, 1.618], [0.203, 4.948, 9.913], [5.739, 0.827, 7.806], [6.584, 5.444, 1.108]], "O": [[6.97, 7.102, 8.242], [9.333, 7.256, 8.228], [2.568, 8.469, 5.603], [7.415, 4.223, 2.026], [4.169, 3.232, 9.224], [5.594, 1.118, 3.006], [9.564, 8.52, 6.259], [1.255, 6.286, 4.063], [5.145, 5.587, 6.471], [9.863, 1.468, 8.228], [5.935, 1.75, 0.372], [9.129, 8.728, 1.038], [9.94, 0.213, 5.27], [6.614, 5.961, 4.143], [10.441, 6.988, 2.105], [0.448, 8.985, 8.213], [5.82, 9.872, 7.402], [0.825, 1.898, 0.527], [8.323, 3.765, 7.588], [7.939, 10.186, 2.485], [10.017, 8.703, 3.954], [6.415, 4.769, 10.341], [3.268, 0.531, 1.184], [7.733, 0.094, 0.172], [5.699, 3.226, 4.221], [5.012, 8.387, 9.7], [1.105, 5.977, 9.85], [3.338, 6.689, 9.838], [3.754, 1.879, 4.155], [5.719, 8.615, 3.212], [3.873, 6.457, 3.6], [1.465, 1.045, 6.226], [2.734, 5.812, 6.285], [6.258, 8.141, 6.032], [4.04, 7.524, 7.234], [0.31, 0.296, 2.01], [8.157, 6.081, 6.467], [1.57, 0.332, 9.279], [2.582, 3.129, 5.81], [6.838, 1.434, 8.179], [9.449, 5.197, 0.228], [2.09, 8.621, 2.916], [4.336, 3.285, 1.575], [0.584, 2.086, 4.28], [6.659, 10.395, 5.194], [2.484, 5.402, 1.247], [3.756, 8.098, 1.24], [2.765, 4.086, 3.785], [2.355, 2.374, 7.991], [10.302, 4.785, 2.877], [8.379, 3.75, 4.641], [7.377, 6.598, 1.26], [1.506, 8.895, 0.771], [0.354, 3.774, 9.336], [8.126, 2.429, 10.245], [9.569, 2.517, 2.108], [5.335, 5.652, 1.849], [4.461, 1.34, 7.733], [2.743, 9.359, 7.824], [0.15, 4.345, 5.575]]}}, "run_times": ["melt and quench on the learned potential PET-MAD-S 1.6 (with VASP's single points, to correct its pressure), 6 runs (100 atoms): 2,994 to 9,668 s each on 4 vCPUs (AMD EPYC, Intel Xeon).", "r²SCAN+rVV10 relaxation in VASP, 6 runs (100 atoms): 191 to 781 s each on 16 vCPUs (AMD EPYC, Intel Xeon).", "r²SCAN response to a field in VASP, 4 runs (100 atoms): 663 to 998 s each on 16 vCPUs (AMD EPYC, Intel Xeon).", "r²SCAN+rVV10 force constants in VASP, 4 runs (100 atoms): 390 to 548 s each on 16 vCPUs (AMD EPYC, Intel Xeon).", "r²SCAN+rVV10 elastic constants in VASP, 6 runs (100 atoms): 517 to 1,057 s each on 16 vCPUs (AMD EPYC, Intel Xeon).", "HSE06 levels in VASP, 4 runs (100 atoms): 92 to 132 s each on 16 vCPUs (AMD EPYC, Intel Xeon).", "r²SCAN optical spectrum in VASP, 4 runs (100 atoms): 354 to 891 s each on 16 vCPUs (AMD EPYC, Intel Xeon)."]}